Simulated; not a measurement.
{"formula": "Cu3ReBr2F6", "space_group": "C2/m", "property": "band gap", "method": {"name": "HSE06, without phonons or spin–orbit coupling", "program": "dft", "known_error": "In our tests on 44 magnetic insulators of 3d metals, HSE06 missed the measured gap, mostly an edge of absorption, by 0.7 eV on average, and was usually too wide."}, "notes": ["The least direct gap is taken within one spin.", "HSE06's band edges were sought on its k-mesh, at points where the ground state's bands lie at or near their edges, and where its own levels pointed to a narrower gap. So a place that symmetry doesn't fix is usually taken from those bands, and is only rough.", "HSE06 with spin–orbit coupling isn't set up here for magnets.", "Spin–orbit coupling, which is left out, may change this gap.", "Coordinates of k are in the reciprocal axes of the conventional cell.", "The remaining notes are on the crystal's structure and ground state.", "r²SCAN binds monovalent Cu in halides too weakly against divalent Cu and the metal, by 0.3 to 0.5 eV for each Cu atom in our tests against measurement. So it makes the real CuCl, CuBr and CuI unstable, and halides with less Cu too stable.", "Without a U, r²SCAN can turn an insulating oxide or halide with moments into a metal.", "The magnetic orders were compared without spin–orbit coupling, which is strong on Re, and can change which is lowest.", "r²SCAN can give a metal moments that are too large, or that the real one lacks, and can choose the wrong order."], "caution": "The crystal's structure or ground state is in some doubt; see the notes after the results.", "values": {"band_gap_eV": 0.2, "gap_type": "indirect", "valence_top_at": "zone-boundary point k = (0, 0, 0.5)", "conduction_bottom_at": "near k = (1, 0.2, 0)", "least_direct_gap_eV": 0.29, "least_direct_gap_at": "zone-boundary point k = (0, 0, 0.5)", "band_gap_with_spin_orbit_eV": null}, "structure": {"cell": {"a": 15.171, "b": 5.682, "c": 4.915, "beta": 96.04}, "sites": [["Cu", "2a", 0, 0, 0], ["Cu", "4f", 0.25, 0.25, 0.5], ["Re", "2d", 0, 0.5, 0.5], ["Br", "4i", 0.1904, 0, 0.1687], ["F", "4i", 0.3864, 0, 0.6393], ["F", "8j", 0.0416, 0.2502, 0.7559]], "relaxed_in": "r²SCAN", "starting_structure": "a calculated one from the Alexandria database"}, "ground_state": {"method": "r²SCAN", "program": "dft", "energy_above_hull_meV_per_atom": 46, "band_gap_eV": 0.0, "band_gap_with_spin_orbit_eV": 0.0, "magnetic_order": "ferrimagnetic"}, "notes_on_the_results": {"notes": ["Both edges belong to the majority spin.", "The remaining notes are on the crystal's structure and ground state.", "Started from a learned potential's guess instead, DFT relaxes the crystal into another form, with space group P-1 and 18.14 Å³ per atom, which is 5 meV per atom lower.", "The ground state's Fermi level lies about 0.2 eV below a gap of about 1.6 eV, with 1 hole between them for every 12 atoms."]}, "run_times": {"this_property": ["HSE06 single point with band energies, 3 runs (12 atoms, 75 k-points, spin-polarised): from 85 s to 3.2 min (both of those: bands at 13 k-points) on 16 vCPUs (Intel Xeon), summing to 6.4 min.", "PBEsol+U single point, 2 runs (12 atoms, 15 k-points, spin-polarised): 6 to 12 s each on 4 vCPUs (Intel Xeon).", "PBEsol+U search for the lowest filling of the orbitals (12 atoms, 15 k-points, spin-polarised, light settings): 39 s on 4 vCPUs (Intel Xeon).", "Together these used 1.8 vCPU-hours."]}}